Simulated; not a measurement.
{"material": "amorphous Bi₇₀Nb₁₄Ta₉Ti₇ oxide", "nominal_atomic_percent": {"Bi": 25.32, "Nb": 5.06, "O": 63.83, "Ta": 3.25, "Ti": 2.53}, "how_its_cells_were_made": "The learned potential PET-MAD-S 1.6 cooled 6 melts of about 101 atoms (starting temperature 3700 to 4000 K) at 82 to 88 K/ps, with its pressure corrected to DFT's, to 45% of their starting temperature, and then to 300 K in a few ps. VASP, in r²SCAN+rVV10 without spin, then relaxed each glass's atoms and volume at 0 K. Springs kept the hot anions from pairing. So fast a quench leaves more disorder than a real glass has, and the composition may really crystallise or unmix.", "cell": "Number 4 of 6. One cell's values scatter about the glass's.", "atoms_in_the_cell": {"Bi": 25, "Nb": 6, "O": 64, "Ta": 3, "Ti": 2}, "structure": {"method": "A learned potential's quench, last relaxed in r²SCAN+rVV10 by our DFT code.", "cubic_cell_side_angstrom": 11.673, "positions_angstrom": {"Bi": [[10.63, 2.34, 8.87], [5.29, 4.8, 5.7], [11.59, 4.77, 0.22], [4.31, 10.74, 5.64], [11.34, 0.29, 3.7], [7.25, 1.32, 4.02], [0.95, 8.91, 1.62], [10.83, 6.4, 7.86], [8.71, 9.17, 1.85], [4.83, 2.19, 8.14], [4.35, 2.78, 0.09], [6.7, 6.62, 11.49], [7.23, 7.37, 7.59], [7.01, 0.46, 10.92], [7.33, 6.34, 3.36], [4.74, 9.7, 9.49], [10.14, 10.59, 8.51], [4.92, 9.51, 1.33], [7.86, 3.62, 1.18], [9.85, 9.27, 5.21], [11.28, 6.38, 4.04], [2.02, 3.47, 3.36], [1.74, 0.47, 10.55], [4.26, 6.33, 8.79], [1.65, 8.29, 9.79]], "Nb": [[3.08, 6.03, 0.95], [7.46, 11.29, 6.62], [1.93, 4.73, 6.73], [8.33, 3.65, 6.06], [10.31, 1.29, 0.25], [1.5, 1.57, 6.8]], "O": [[10.77, 8.6, 2.54], [3.61, 1.52, 10.19], [9.11, 7.14, 8.98], [5.93, 0.67, 5.93], [1.43, 7.01, 0.74], [11.53, 2.86, 10.71], [0.18, 4.64, 2.79], [10.2, 2.99, 1.16], [9.2, 9.61, 10.05], [9.88, 3.98, 5.01], [8.32, 1.73, 5.97], [1.94, 6.01, 8.08], [3.34, 5.25, 2.62], [5.97, 8.0, 9.23], [11.56, 8.99, 11.35], [11.41, 0.31, 1.3], [8.62, 0.57, 0.64], [0.18, 2.25, 3.44], [6.38, 10.23, 11.53], [1.49, 7.36, 3.72], [11.45, 8.43, 8.63], [9.08, 4.14, 7.91], [0.52, 5.38, 5.7], [3.09, 5.62, 5.33], [3.77, 3.97, 7.64], [8.78, 9.61, 7.0], [5.91, 3.07, 9.95], [6.88, 7.93, 1.83], [8.27, 0.13, 8.25], [3.87, 8.67, 4.7], [2.06, 4.5, 0.31], [2.23, 2.93, 5.57], [5.31, 6.34, 4.12], [4.54, 5.83, 11.47], [10.6, 0.48, 10.2], [2.23, 10.34, 9.68], [11.22, 6.34, 10.3], [9.09, 4.74, 2.53], [3.14, 0.72, 6.91], [3.18, 10.92, 1.05], [8.47, 8.43, 3.88], [4.58, 11.47, 3.58], [10.22, 7.34, 6.01], [7.06, 3.44, 4.48], [5.83, 1.44, 0.73], [3.08, 2.01, 1.92], [8.24, 11.04, 4.9], [3.67, 7.65, 2.09], [1.72, 11.46, 3.51], [6.82, 5.65, 8.98], [6.54, 5.27, 1.58], [5.2, 6.54, 6.94], [6.72, 3.26, 7.52], [0.22, 0.64, 5.87], [4.13, 8.64, 11.23], [0.82, 3.35, 7.59], [8.72, 2.55, 10.11], [7.47, 5.41, 5.97], [6.1, 9.98, 6.91], [9.11, 7.54, 0.38], [3.44, 8.34, 8.44], [1.0, 1.03, 8.6], [9.28, 1.82, 3.32], [7.99, 4.8, 11.08]], "Ta": [[3.43, 7.08, 3.97], [7.56, 3.9, 9.26], [10.1, 7.96, 10.52]], "Ti": [[3.16, 0.26, 2.53], [10.24, 3.38, 3.24]]}}, "density": {"method": "The volume that VASP's r²SCAN+rVV10 gave after the learned potential's quench.", "known_error": "It was 4% from the measured density (root mean square) in 45 oxide glasses and dense films.", "g_per_cm3": 7.77}, "thermal_conductivity": {"method": "Calculated by the harmonic theory of Allen and Feldman, in r²SCAN+rVV10 without spin, by our plane-wave PAW DFT code. That relaxed the cell's atoms again at its volume, to 0.003 eV/Å, and found its force constants by perturbation theory, at 500 eV and Γ. They were interpolated to 4×4×4 wavevectors, with the long-ranged forces of the Born charges. A mode's diffusivity sums its couplings to the others by the heat flux, and we gave that sum's delta function a Gaussian's standard deviation of 0.87 meV, which is four spacings of the lower half of the modes. The modes have Bose–Einstein statistics, and the structure is frozen at every temperature. Anharmonicity, the long free paths of sound waves, any electrons' heat and a film's interfaces are left out.", "known_error": "It usually reads low, and it failed its check on films. For about 55 bulk oxide glasses at room temperature, it gave a median 0.8 of the measured value, and 0.65 to 1.1 for eight in ten. About a quarter of those were measured as diffusivities, which we multiplied by our own heat capacities. For 19 oxide and nitride films the median was 0.8 too, but that range was 0.5 to 1.6, and it predicted the changes between one laboratory's films no better than assuming none. In–Zn and In–Ga–Zn oxides read 0.45 to 0.75, and no oxide of Hf or Zr could be checked. Other temperatures are nearly unchecked, and the cold values can be much lower still, as Si₃N₄'s was at 100 K.", "cautions": ["Some of these results are doubtful; see the notes after them."], "at_300_k_w_per_m_k": 0.579, "along_x_y_and_z_at_300_k_w_per_m_k": [0.593, 0.541, 0.603], "by_temperature_w_per_m_k": {"100 K": 0.306, "150 K": 0.409, "200 K": 0.486, "250 K": 0.54, "300 K": 0.579, "400 K": 0.627, "500 K": 0.653, "600 K": 0.669}, "notes_on_the_results": {"cautions": ["In this cell, some interpolated modes away from Γ are imaginary, and are left out."]}}, "dielectric_response": {"method": "Perturbation theory in r²SCAN+rVV10 by our DFT code, on a shifted 2×2×2 mesh, with the ions' part from the harmonic modes at Γ. One soft mode can dominate that part in a cell.", "known_error": "These weren't themselves checked against measurements. In 356 oxide cells both constants were a median 2% above those of a method in VASP, whose static constant erred by about 25% against measured oxides. That one was 1.6 to 1.8 times too high for five of nine films with much La or Zr, and only 0.4 to 0.6 of the four highest measured constants, those of Nb₂O₅, SrTa₂O₆, LaLuO₃ and a bismuth borate.", "electronic_dielectric_constant": 5.17, "static_dielectric_constant": 31.2, "mean_born_charges_e": {"Bi": 4.25, "Nb": 5.8, "O": -2.64, "Ta": 6.26, "Ti": 4.47}}, "run_times": ["r²SCAN+rVV10 relaxation, perturbation theory with a field and Allen–Feldman sums in our DFT code (100 atoms): 732 s on 16 vCPUs (AMD EPYC)."]}